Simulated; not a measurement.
{"film": "TiSi2", "face": "C54-TiSi₂(131)", "precursor": "TiI4", "co_reactants": ["SiCl4", "H2"], "about": "A calculated cycle of thermal atomic layer deposition (ALD), in growth on one face of the film itself, so it says nothing of nucleation on another material. Its values are calculated, and use a measurement only where they say so. The precursor and the process may never have been tried, and volatility wasn't calculated. * marks an adsorbed species, (g) a gas and (s) a solid. Formulas show which atoms are joined, and no multiple bonds.", "caveat": "In rev-vdW-DF2's tests of this slab with Cl, CO and an adatom, a finer k-mesh than the energies' moved an energy of adsorption by up to 0.01 eV (0.8%), a wider cell (where the site was the same) by 0.008 eV (0.5%), and more held layers by 0.01 eV (0.7%), where the percentages are of those energies' mean size. By rev-vdW-DF2's static energies this ending would take up more Si even at the film's Si-poor limit, so a lone fragment here binds to a face that would probably be partly covered. The film is taken to be this form of the crystal, though it may grow in another, or be amorphous.", "series": ["Thermal ALD on C54-TiSi₂(131) with SiCl4 and then H2, in which the metal's precursor changes", "Thermal ALD on C54-TiSi₂(131) from TiI4, in which the co-reactant changes", "Thermal ALD from TiI4 and SiCl4 and then H2, in which the film or its face changes"], "conditions": "TiI4 at 10 Pa for 2 s, then SiCl4 at 100 Pa for 10 s, then H2 at 100 Pa for 10 s, each followed by 5 s in vacuum.", "method": {"slab": "The slab was cut from the crystal at rev-vdW-DF2's lattice (a = 4.805, b = 8.267, c = 8.541 Å), and is 7.5 Å thick, with its lowest 50% of atoms held and Si and Ti outermost. In rev-vdW-DF2 its surface energy is 10% above that of the lowest face that was tried, (111), at chemical potentials midway between those of the film's equilibria with its two neighbouring solids.", "dft": "Plane-wave PAW DFT in our DFT code. Each adsorbed fragment and each step was calculated alone on a slab about 11 to 14 Å wide. Learned potentials proposed poses and paths, and rev-vdW-DF2 gave the structures and the adsorbates' harmonic vibrations. r²SCAN+rVV10, optB88-vdW and RPBE are single points on those. optB88-vdW is close kin to rev-vdW-DF2, so their agreement shows little. RPBE has no dispersion, and can leave a molecule unbound on those structures, which acts as a false barrier to its landing, so its kinetics means little for bulky precursors.", "network": "The steps were listed by rule: the loss of each ligand, the scissions of small fragments, chosen transfers of H and of ligands, and the ways to volatile products. A step outside that list may be faster. A metal complex or silane that any of our cycles doses is taken only in the pose in which it lands, even where a step makes it on the face. Some have a form that is lower by 0.2 to about 2 eV, so such a step can be far too slow.", "rates": "Harmonic transition-state theory, on the adsorbates' own modes less a saddle's lowest, with those under 50 cm⁻¹ raised to that, and ideal gases with their full entropy. There's no tunnelling, and equivalent paths count once. Diffusion and a molecule's landing in its adsorbed state are assumed to have no barrier. An atom joins or leaves a solid, with no barrier, as a bare adatom. On a flat face a lone one usually lies well above the solid, so the last ligand may leave more easily at a real step or island. A metal atom can also do so with one of the face's O, as at a kink, and in a further run with one halogen. Either can give etching, which may or may not be real. Where DFT's layers of a compound film's own elements, or of Al or Zn, gather into islands, atoms also pass straight between those and the solids, which can speed etching as well as growth, though a step's values are a lone adatom's. Other atoms first have to leave theirs.", "simulation": "Our own mean-field rate equations, with 15 sites a nm² and nothing fitted to measurements, ran from the clean face for up to 100 cycles. Residues can go on building up for thousands, so even a growth that isn't marked as still changing may later fall, or stop. By-products never return, one with a metal, Si or B but no C or H leaves no faster than its vapour pressure in that functional allows (where it isn't also a reactant, and the calculated solids and 100 Pa of O2 can make it up; RPBE's is often many powers of ten above the others', and can give false etching), and the face keeps its structure. In a cycle, residues stay on top and block the face, and a solid that their chemical potentials favour is only noted. The precursor was also run by itself, on the steps that all its cycles on this face share, and once more with its metal's carbides, nitrides, oxides and phosphides free to grow and one atomic layer of the film within reach. Any carbon of its own can also become graphite, with no barrier, in a third such run, and in no other. In those three its own O, and its N except on a nitride, are crowded as its other fragments are. No other solid has a surface of its own, so the model can miss the growth of an oxide that ends a real window. The cycles ended sooner only where they repeated exactly, or were very slow to integrate. Any others are marked as still changing if their deposit varied by over 5% plus 0.005 atoms a nm² in the last 30, unless they swing. A swing's mean can depend on the time steps. The metal and each calculated compound of the film's two elements can grow, with no barrier to nucleation or to mixing, though a bare metal atom reaches a compound only through its pure solid, and one atomic layer of the earlier film can react in each cycle, or in the whole of a reactant's run by itself. Many windows rest on that depth. Si or B that nothing takes up stays adsorbed, so its dose limits itself by assumption. Bare foreign adatoms that are under 1e-20 a site name no solid, unless the face also holds islands of them, or bare carbon chains. A gas whose solids weren't calculated is assumed to have another halide's vapour pressure: TiI3 takes TiBr3's. In rev-vdW-DF2 at 300 °C, 37 pairs of one metal's like chlorides, bromides and iodides, of which at least one was under 100 Pa, differed by a mean 0.8 powers of ten (6% of the free energy of vaporisation), and Mo's and Rh's fluorides by up to 4.", "crowding": "A fragment's binding weakens as in DFT's layers of it, or of one with the same two or more atoms other than H, and steeply beyond the densest, which a small cell can make too sharp for a large ligand. Any other, and NH3, is raised by the layer's spreading pressure times its van der Waals footprint, and if it's volatile by at most its binding. Any attraction in DFT's layers is left out, unless single atoms gather into islands. A gas with a calculated vapour pressure counts as volatile above 1e-4 Pa, a sharp switch that can itself start or stop the growth. Only this cycle's own layers lend their curves, so another cycle on this face may crowd the same fragment differently. A molecule that may lie on top of the layer takes almost no room, so one that evaporates slowly can pile up past a layer. A metal complex's saddle is raised as its reactants are, and any other by the mean of its two sides. There are no hydrogen bonds between unlike species, so NH3 and H2O are hindered too much. In 5678 of our rev-vdW-DF2 calculations of a fragment or a saddle in a layer of another, made after this rule was chosen, the mean rise was 0.52 eV, and 0.80 eV by this rule, whose mean error was 0.50 eV (77% of the rises' mean size). 40% of those layers were of O, CO, Cl or F, and 75% on pure metals. A full layer can jam, since a step's products need their whole size in it, which can give a false lack of growth. Growth can be very sensitive to those sizes: making one residue 7% smaller cut one cycle's a hundredfold, and giving fragments that differ only in H their own sizes, in place of one, moved some onsets by over 200 K, in several functionals alike. The model also assumes that H crowds only H, that bare metal atoms crowd only each other, that a co-reactant's own O, N, halogen, Si, B, Al or Zn species crowd only each other (but for O beside a halide or oxide precursor), and that all the rest crowd each other. In DFT's layers those groups do crowd each other. The assumption stands in for a real layer's defects and for reactions on top of it, so the groups' amounts can add up to more than a real face holds. One further run has a single group."}, "checks_against_measurements": ["This model missed our pass mark against published processes (70% of each outcome right, and temperatures within 50 K, better than guessing their median and 75% in order). So did an earlier version, whose cases guided its changes. It ran at its own doses, on flat faces, and is fitted to no case, but wasn't built blind to any. Growth counted, self-limited or not, at any temperature that the paper tried, unless one foreign solid stayed favoured. The figures are rev-vdW-DF2's. Its new cases are too few for a pass. Of 6 processes that grew the metal, it grew it in 3, but all of those are just old cases with one more dose. In 6 that grew an oxide or a nitride, it grew no metal, but nothing else either. For 7 precursors, its temperatures of decomposition were a mean 219 K from the published ones (42% of the absolute temperature; +162 K with its sign), or 120 K (23%; +40 K) if their carbon can become graphite, against 85 K for guessing their median. Many of the published ones are only upper bounds, and one is disputed. On the old cases, which are no test of the changes, it grew the metal in 19 of the 24 that did (RPBE in 4, and rev-vdW-DF2 in 2 if every adsorbate crowds every other), and wrongly in 3 of the 11 that didn't. It was off by 78 K (16%; +58 K) in 18 lowest reported temperatures of growth, against 47 K for guessing, and by 267 K (50%; +255 K) in 8 of decomposition, or 126 K (24%; +37 K) with graphite, against 86 K. Temperatures outside 50 to 650 °C count as those ends, and without graphite 9 of the 15 precursors didn't decompose below 650 °C. Most of the processes that grew the metal burn the ligands of Ru, Rh or Ir, and none confirms the model's growth from a chloride, or of a silicide or an aluminide.", "The model also missed our pass mark on published processes for Co, Cu, Ni, Pt, W and four nitrides, with no silicide or aluminide among them. They were listed beforehand, but the model was then changed after runs on closely related cycles, and a few weren't calculated. In rev-vdW-DF2 it grew the metal in 13 of 15 that did (7 if every adsorbate crowds every other, and 4 in RPBE), though two of those were only a Cu precursor's own decomposition. The count stayed at 13 until more of nitrogen's steps were added, which made it 14, but that came after these results had been seen, so the gain is no test. It grew the metal in just 2 of 12 more that had been set aside as poorer tests. It grew a conducting nitride in 2 of 10 that did, and only from 450 °C. Of 28 that gave an oxide, another nitride or nothing, it wrongly grew the conductor in 11 (4 with that crowding), and nothing in 14. With O₂ or O₃ as the only co-reactant, all 12 processes of Co, Cu, Ni and W really gave oxides, but it gave the metal in 7. It was off by a mean 122 K (23% of the absolute temperature; +89 K with its sign) in 11 lowest reported temperatures of growth, most of all on the nitrides, against 79 K for guessing their median. In 11 temperatures of decomposition, many only bounds and none on Cu or Ni, it was off by 264 K (51%; +264 K), or 135 K (26%; +84 K) with graphite, against 66 K. Those figures count as 650 °C the 2 that didn't grow below that, and the 7 that didn't decompose (1 with graphite).", "Against the tabulated enthalpies of 26 whole reactions of 12 precursors (halides, carbonyls and RuO₄), for each molecule of precursor, the mean absolute error was 1.57 eV (47% of the mean size) in rev-vdW-DF2, 1.59 (47%) in r²SCAN+rVV10, 1.94 (57%) in optB88-vdW and 1.76 (52%) in RPBE. Every one was too far uphill in every method, so the methods' spread doesn't show this error. VASP repeated three of them in all but RPBE, and was a further 0.05 to 0.36 eV uphill (2% to 13% of the error). In rev-vdW-DF2, 93 differences between them of over 0.3 eV (5.1 on average) were 15% off, and 95% had the right sign. So rev-vdW-DF2 missed our pass mark (0.5 eV and 15%). For 3 that burn two precursors' ligands, the mean absolute error was 5.53 eV (8.9% of the mean size) in rev-vdW-DF2, 4.46 (7.1%) in r²SCAN+rVV10, 5.67 (9.1%) in optB88-vdW and 4.88 (7.8%) in RPBE. So rev-vdW-DF2 missed our pass mark (the same).", "Against 15 barriers of small molecules on Ru, Rh, Ir and NiAl, derived from measurements (three are those of functionals that match molecular beams, one of them RPBE), the mean absolute error was 0.41 eV (46% of the mean size) in rev-vdW-DF2, 0.50 (55%) in r²SCAN+rVV10, 0.35 (39%) in optB88-vdW and 0.16 (18%) in RPBE. On average rev-vdW-DF2 put the 7 from the gas 0.56 eV (77%) too low, the 5 splittings on the surface 0.29 eV (31%) too low and the 3 recombinations 0.28 eV (22%) too high. In rev-vdW-DF2, 29 differences between them of over 0.2 eV (0.87 on average) were 58% off, and 86% had the right sign. So rev-vdW-DF2 missed our pass mark (0.2 eV and 25%, with differences under 50% off and 85% right in sign). RPBE met it. Trends between faces are barely tested. No measured case had a halogen, a precursor or a large ligand, or was on Mo or a silicide.", "Against 9 binding energies of H, O and small molecules on Ru, Rh and Ir, derived from measurements, the mean absolute error was 0.33 eV (29% of the mean size) in rev-vdW-DF2, 0.49 (43%) in r²SCAN+rVV10, 0.33 (29%) in optB88-vdW and 0.29 (25%) in RPBE. In rev-vdW-DF2, all of them were too strong. RPBE's error is mostly that of NH₃ and two alkanes, which it binds too weakly or not at all. In rev-vdW-DF2, 7 differences between them of over 0.2 eV (0.61 on average) were 25% off, and 100% had the right sign. So rev-vdW-DF2 missed our pass mark (0.2 eV and 25%, with differences under 50% off and 85% right in sign). Trends between faces are barely tested. No measured case had a halogen, a precursor or a large ligand, or was on Mo or a compound."], "this_network": {"fragments": 48, "steps": {"with a saddle": 49, "with no saddle on their lowest proposed path": 11, "with an estimated top": 2, "dropped, since a fragment of theirs falls apart by itself": 5, "left out for want of a value": 2}, "layers": 8, "left_out": ["SiCl* + H* → HCl* + Si*", "SiI* + H* → HI* + Si*"]}, "how_steps_are_given": "Each functional's list is the reaction energy and the barrier (electronic, in eV), and log10 of the rate constant per second at 200, 300 and 400 °C. All are for the bare face, and count from reactants that lie apart, so crowding changes them. A rate is the constant times each reactant's coverage, and a landing's is for one site at its dose's pressure. The bonds and the prefactor are rev-vdW-DF2's, and the prefactor goes with the electronic barrier at 300 °C. The lists of fastest steps rank only scissions, chosen transfers and desorption, and not additions or most other reverse steps, which may be faster.", "cycle": {"simulation": "rev-vdW-DF2's at 400 °C", "outcome": "self-limited growth, off the film's composition", "its last cycle's balance for each Ti atom, to two figures, without traces but with side reactions, which an endless supply of gas can make huge": "2.9 TiI4(g) + 2 SiCl4(g) + 4.9 H2(g) → 0.0091 Ti5Si4(s) + 0.027 TiSi2(s) + 0.93 TiSi(s) + 0.54 TiCl4(g) + 1.4 TiI3(g) + 0.54 SiI4(g) + 0.46 SiI2(g) + 0.31 I2(g) + 6 HCl(g) + 3.8 HI(g) + 0.065 I(g)", "doubt": "For its gases to leave at 400 °C, the model's crowding has to weaken their binding: TiI3's by at least 2.0 eV, SiI4's by at least 1.9 eV and I2's by at least 1.9 eV. On a real face they may stay, or react in another way.", "route": "One closed route along that cycle's net flows, for one unit of TiSi. Others run beside it, so its net reaction needn't be the balance.", "net": {"reaction": "TiI4(g) + SiCl4(g) + 4 H2(g) → TiSi(s) + 4 HCl(g) + 4 HI(g)", "electronic energy, and free energy at 200, 300 and 400 °C with each gas at 1 bar, in eV": {"rev-vdW-DF2": [5.89, 4.3, 3.99, 3.69], "r²SCAN+rVV10": [6.26, 4.67, 4.37, 4.06], "optB88-vdW": [6.41, 4.83, 4.52, 4.21], "RPBE": [5.63, 4.05, 3.74, 3.43]}, "agreement": "The functionals agree on the sign at 300 °C, where they differ by up to 0.78 eV, or 19% of its mean size.", "by_other_methods": {"about": "Enthalpy at 298 K, partly from measurement. The gases and the solid's free atoms are in each method, in Gaussians, with rev-vdW-DF2's vibrations. The atoms condense by their elements' measured enthalpies of sublimation (CRC Handbook, 2000), and a compound forms from its elements in rev-vdW-DF2. It has no spin–orbit coupling, whose lowering of a heavy atom would put deposition further downhill. No rate or simulation uses it. Against the tabulated enthalpies of 12 reductions of gaseous halides and oxides by H₂, the mean absolute error was 0.46 eV (20% of the mean size) in ωB97M-V, 0.55 (23%) in ωB97M(2) and 0.35 (15%) in CCSD(T). So ωB97M-V missed our pass mark (0.5 eV and 15%). On the 26 reactions by which the slabs' methods were checked, the mean absolute error was 0.72 eV (21% of the mean size) in ωB97M-V, 0.85 (25%) in ωB97M(2) and 0.32 (9.4%) in CCSD(T). On the 3 that burn ligands, the mean absolute error was 1.68 eV (2.7% of the mean size) in ωB97M-V, 1.68 (2.7%) in ωB97M(2) and 0.32 (2.1%) in CCSD(T) (on the 1 that gave a value). No scored case had Rh or Ir.", "enthalpy_at_25_°C_eV": {"CCSD(T)": 5.32, "ωB97M-V": 4.54, "ωB97M(2)": 5.55}}}, "doses": [{"dose": "TiI4", "sum": "TiI4(g) → TiI3* + I*", "steps": [{"step": "TiI4(g) → TiI4*", "rev-vdW-DF2": [-4.06, 0.0, 3.5, 3.5, 3.5], "r²SCAN+rVV10": [-4.24, 0.0, 3.5, 3.5, 3.5], "optB88-vdW": [-3.95, 0.0, 3.5, 3.5, 3.5], "RPBE": [-1.98, 0.0, 3.5, 3.5, 3.5]}, {"step": "TiI4* → TiI3* + I*, with no saddle by assumption", "note": "Many starts of TiI4* fell apart as they relaxed on the learned potential PET-MAD, so the simulation lets it split and rejoin with no saddle, beside any path that has one. DFT didn't test that.", "reaction_energy_eV": {"rev-vdW-DF2": -0.58, "r²SCAN+rVV10": -0.61, "optB88-vdW": -0.66, "RPBE": -0.87}}]}, {"dose": "SiCl4", "sum": "TiI3* + TiCl2* + SiCl4(g) → 2 TiCl3* + SiI* + 2 I*", "steps": [{"step": "SiCl4(g) → SiCl4*", "rev-vdW-DF2": [-0.8, 0.0, 4.8, 4.8, 4.7], "r²SCAN+rVV10": [-0.83, 0.0, 4.8, 4.8, 4.7], "optB88-vdW": [-0.89, 0.0, 4.8, 4.8, 4.7], "RPBE": [0.18, 0.18, -0.6, 0.0, 0.4]}, {"step": "SiCl4* → SiCl3* + Cl*", "rev-vdW-DF2": [-2.53, 0.11, 12.2, 12.4, 12.5], "r²SCAN+rVV10": [-2.41, 0.28, 10.4, 10.9, 11.2], "optB88-vdW": [-2.5, 0.1, 12.3, 12.5, 12.6], "RPBE": [-2.22, 0.2, 11.2, 11.6, 11.8], "bonds_at_the_saddle": "Si–Cl 2.24 Å", "log10_prefactor": 13.3}, {"step": "SiCl3* → SiCl2* + Cl*", "rev-vdW-DF2": [-1.16, 0.05, 12.2, 12.3, 12.4], "r²SCAN+rVV10": [-1.36, 0.1, 11.7, 11.9, 12.1], "optB88-vdW": [-1.16, 0.04, 12.3, 12.4, 12.5], "RPBE": [-1.16, 0.07, 12.0, 12.2, 12.3], "bonds_at_the_saddle": "Si–Cl 2.76 Å", "log10_prefactor": 12.8}, {"step": "TiI3* → TiI2* + I*", "rev-vdW-DF2": [-0.24, 0.16, 10.8, 11.1, 11.4], "r²SCAN+rVV10": [-0.24, 0.15, 10.9, 11.2, 11.4], "optB88-vdW": [-0.33, 0.14, 11.1, 11.3, 11.5], "RPBE": [-0.48, 0.1, 11.5, 11.7, 11.8], "bonds_at_the_saddle": "Ti–I 3.61 Å", "log10_prefactor": 12.6}, {"step": "SiCl2* → SiCl* + Cl*", "rev-vdW-DF2": [-0.21, 0.01, 12.2, 12.3, 12.3], "r²SCAN+rVV10": [-0.21, 0.02, 12.1, 12.2, 12.2], "optB88-vdW": [-0.27, 0.01, 12.3, 12.3, 12.4], "RPBE": [-0.42, 0.01, 12.3, 12.3, 12.3], "bonds_at_the_saddle": "Si–Cl 2.56 Å", "log10_prefactor": 12.4}, {"step": "TiI2* → TiI* + I*", "rev-vdW-DF2": [0.66, 0.76, 4.4, 5.8, 6.8], "r²SCAN+rVV10": [0.69, 0.82, 3.7, 5.2, 6.3], "optB88-vdW": [0.64, 0.77, 4.3, 5.8, 6.8], "RPBE": [0.63, 0.76, 4.4, 5.8, 6.8], "bonds_at_the_saddle": "Ti–I 4.04 Å", "log10_prefactor": 12.5}, {"step": "TiI* → Ti* + I*", "rev-vdW-DF2": [0.69, 0.69, 4.8, 6.1, 7.0], "r²SCAN+rVV10": [0.78, 0.78, 4.1, 5.5, 6.5], "optB88-vdW": [0.67, 0.68, 4.9, 6.2, 7.1], "RPBE": [0.69, 0.69, 4.8, 6.1, 7.0], "bonds_at_the_saddle": "Ti–I 3.93 Å", "log10_prefactor": 12.2}, {"step": "SiCl* + I* → SiClI*", "note": "Its lowest proposed path had no saddle. Any further barrier is the height of a pose on that path over the lowest one. In DFT further bonds parted beyond its top.", "rev-vdW-DF2": [0.03, 0.03, 12.3, 12.4, 12.5], "r²SCAN+rVV10": [0.05, 0.05, 12.1, 12.2, 12.4], "optB88-vdW": [0.08, 0.08, 11.8, 12.0, 12.2], "RPBE": [0.23, 0.23, 10.2, 10.7, 11.1], "log10_prefactor": 12.7}, {"step": "SiClI* → SiI* + Cl*", "note": "Its lowest proposed path had no saddle. Any further barrier is the height of a pose on that path over the lowest one.", "rev-vdW-DF2": [-0.54, 0.0, 13.0, 13.1, 13.1], "r²SCAN+rVV10": [-0.49, 0.0, 13.0, 13.0, 13.1], "optB88-vdW": [-0.58, 0.0, 13.0, 13.1, 13.1], "RPBE": [-0.6, 0.0, 13.0, 13.1, 13.1], "log10_prefactor": 13.1}, {"step": "Ti* + Cl* → TiCl*", "rev-vdW-DF2": [-0.63, 0.19, 10.1, 10.5, 10.7], "r²SCAN+rVV10": [-0.68, 0.2, 10.1, 10.4, 10.7], "optB88-vdW": [-0.6, 0.21, 10.0, 10.3, 10.6], "RPBE": [-0.62, 0.24, 9.6, 10.0, 10.3], "bonds_at_the_saddle": "Ti–Cl 5.00 Å", "log10_prefactor": 12.2}, {"step": "TiCl* + Cl* → TiCl2*", "rev-vdW-DF2": [-0.85, 0.3, 9.0, 9.6, 10.0], "r²SCAN+rVV10": [-0.92, 0.35, 8.5, 9.2, 9.6], "optB88-vdW": [-0.84, 0.33, 8.7, 9.3, 9.8], "RPBE": [-0.79, 0.4, 8.0, 8.7, 9.2], "bonds_at_the_saddle": "Ti–Cl 3.40 Å", "log10_prefactor": 12.2}, {"step": "TiCl2* + Cl* → TiCl3*", "times": "2", "rev-vdW-DF2": [0.17, 0.89, 2.9, 4.5, 5.7], "r²SCAN+rVV10": [0.11, 0.93, 2.4, 4.1, 5.4], "optB88-vdW": [0.17, 0.94, 2.3, 4.0, 5.3], "RPBE": [0.16, 1.04, 1.3, 3.2, 4.6], "bonds_at_the_saddle": "Ti–Cl 3.29 Å", "log10_prefactor": 12.3}]}, {"dose": "H2", "sum": "2 TiCl3* + 4 H2(g) + SiI* + 3 I* → TiSi(s) + TiCl2* + 4 HCl(g) + 4 HI(g)", "steps": [{"step": "TiCl3* → TiCl2* + Cl*", "times": "2", "rev-vdW-DF2": [-0.17, 0.72, 4.7, 6.1, 7.0], "r²SCAN+rVV10": [-0.11, 0.82, 3.7, 5.2, 6.3], "optB88-vdW": [-0.17, 0.77, 4.2, 5.6, 6.6], "RPBE": [-0.16, 0.88, 3.0, 4.7, 5.8], "bonds_at_the_saddle": "Ti–Cl 3.29 Å", "log10_prefactor": 12.4}, {"step": "TiCl2* → TiCl* + Cl*", "rev-vdW-DF2": [0.85, 1.15, 0.5, 2.7, 4.2], "r²SCAN+rVV10": [0.92, 1.27, -0.7, 1.6, 3.3], "optB88-vdW": [0.84, 1.16, 0.4, 2.6, 4.1], "RPBE": [0.79, 1.19, 0.1, 2.3, 3.9], "bonds_at_the_saddle": "Ti–Cl 3.40 Å", "log10_prefactor": 12.8}, {"step": "H2(g) → H2*", "times": "4", "rev-vdW-DF2": [-0.39, 0.0, 5.8, 5.7, 5.7], "r²SCAN+rVV10": [-0.43, 0.0, 5.8, 5.7, 5.7], "optB88-vdW": [-0.38, 0.0, 5.8, 5.7, 5.7], "RPBE": [-0.17, 0.0, 5.8, 5.7, 5.7]}, {"step": "TiCl* → Ti* + Cl*", "rev-vdW-DF2": [0.63, 0.82, 3.6, 5.2, 6.2], "r²SCAN+rVV10": [0.68, 0.88, 3.0, 4.7, 5.8], "optB88-vdW": [0.6, 0.81, 3.7, 5.2, 6.3], "RPBE": [0.62, 0.87, 3.2, 4.8, 5.9], "bonds_at_the_saddle": "Ti–Cl 5.00 Å", "log10_prefactor": 12.4}, {"step": "SiI* → Si* + I*", "note": "Its lowest proposed path had no saddle. Any further barrier is the height of a pose on that path over the lowest one.", "rev-vdW-DF2": [-0.51, 0.0, 13.0, 13.1, 13.1], "r²SCAN+rVV10": [-0.52, 0.0, 13.0, 13.1, 13.1], "optB88-vdW": [-0.56, 0.0, 12.9, 13.0, 13.1], "RPBE": [-0.53, 0.0, 13.0, 13.0, 13.1], "log10_prefactor": 13.1}, {"step": "H2* → 2 H*", "times": "4", "rev-vdW-DF2": [-0.09, 0.43, 8.0, 8.7, 9.1], "r²SCAN+rVV10": [-0.08, 0.42, 8.2, 8.8, 9.2], "optB88-vdW": [-0.07, 0.51, 7.2, 8.0, 8.5], "RPBE": [-0.02, 0.48, 7.6, 8.3, 8.8], "bonds_at_the_saddle": "H–H 1.12 Å", "log10_prefactor": 12.5}, {"step": "Cl* + H* → HCl(g)", "times": "4", "note": "No minimum was found for HCl*, whose pieces stand for it.", "rev-vdW-DF2": [2.25, 2.25, -8.7, -4.5, -1.7], "r²SCAN+rVV10": [2.33, 2.33, -9.5, -5.2, -2.3], "optB88-vdW": [2.33, 2.33, -9.5, -5.2, -2.2], "RPBE": [1.76, 1.76, -3.4, -0.2, 2.0], "log10_prefactor": 15.3}, {"step": "H* + I* → HI*", "times": "4", "rev-vdW-DF2": [1.52, 1.59, -3.0, -0.1, 2.0], "r²SCAN+rVV10": [1.58, 1.64, -3.6, -0.6, 1.6], "optB88-vdW": [1.55, 1.63, -3.5, -0.4, 1.7], "RPBE": [1.44, 1.51, -2.3, 0.5, 2.5], "bonds_at_the_saddle": "I–H 1.66 Å", "log10_prefactor": 13.9}, {"step": "HI* → HI(g)", "times": "4", "rev-vdW-DF2": [0.8, 0.8, 6.9, 8.2, 9.1], "r²SCAN+rVV10": [0.83, 0.83, 6.6, 8.0, 8.9], "optB88-vdW": [0.83, 0.83, 6.6, 8.0, 8.9], "RPBE": [0.32, 0.32, 12.0, 12.4, 12.7], "log10_prefactor": 15.2}, {"step": "Ti* → Ti(s)", "reaction_energy_eV": {"rev-vdW-DF2": -0.28, "r²SCAN+rVV10": -0.21, "optB88-vdW": -0.27, "RPBE": -0.27}}, {"step": "1/2 Ti(s) + Si* → 1/2 TiSi2(s)", "times": "2", "reaction_energy_eV": {"rev-vdW-DF2": -0.21, "r²SCAN+rVV10": -0.22, "optB88-vdW": -0.13, "RPBE": -0.18}}, {"step": "TiSi2(s) → TiSi(s) + Si*", "reaction_energy_eV": {"rev-vdW-DF2": -0.51, "r²SCAN+rVV10": -0.6, "optB88-vdW": -0.61, "RPBE": -0.53}}]}]}, "competing_reactions": {"fastest_steps_of_each_reactant_and_ligand": {"TiI4*": [{"step": "TiI4* → TiI3* + I*", "rev-vdW-DF2": [-0.58, 0.04, 12.2, 12.2, 12.3], "r²SCAN+rVV10": [-0.61, 0.05, 12.1, 12.2, 12.2], "optB88-vdW": [-0.66, 0.01, 12.5, 12.5, 12.5], "RPBE": [-0.87, 0.0, 12.6, 12.6, 12.6], "bonds_at_the_saddle": "Ti–I 3.20 Å", "log10_prefactor": 12.6}, {"step": "TiI4* + H* → TiI3* + HI*", "note": "Its lowest proposed path only rose, with no saddle, so the barrier is a lower bound for that path.", "rev-vdW-DF2": [0.93, 1.32, 0.3, 2.7, 4.4], "r²SCAN+rVV10": [0.97, 1.34, 0.1, 2.6, 4.3], "optB88-vdW": [0.89, 1.3, 0.5, 2.9, 4.5], "RPBE": [0.57, 1.15, 2.1, 4.2, 5.6], "log10_prefactor": 14.3}, {"step": "TiI4* + Si* → TiI3* + SiI*", "rev-vdW-DF2": [-0.07, -3.6, -0.8, 1.2], "r²SCAN+rVV10": [-0.09, 1.6, -4.7, -1.7, 0.4], "optB88-vdW": [-0.11, 1.48, -3.4, -0.7, 1.3], "RPBE": [-0.33, 1.34, -1.9, 0.6, 2.4], "bonds_at_the_saddle": "Ti–I 5.41 Å, I–Si 2.54 Å", "log10_prefactor": 12.4}, {"step": "TiI4* → TiI4(g)", "rev-vdW-DF2": [4.06, 4.06, -24.5, -17.2, -12.1], "r²SCAN+rVV10": [4.24, 4.24, -26.5, -18.8, -13.4], "optB88-vdW": [3.95, 3.95, -23.3, -16.2, -11.2], "RPBE": [1.98, 1.98, -2.4, 1.1, 3.5], "log10_prefactor": 18.5}], "SiCl4*": [{"step": "SiCl4* → SiCl3* + Cl*", "values": "as above"}, {"step": "SiCl4* → SiCl4(g)", "rev-vdW-DF2": [0.8, 0.8, 7.9, 9.2, 10.1], "r²SCAN+rVV10": [0.83, 0.83, 7.6, 9.0, 9.9], "optB88-vdW": [0.89, 0.89, 6.9, 8.4, 9.4], "RPBE": [-0.18, 0.0, 13.0, 13.1, 13.1], "log10_prefactor": 16.2}], "H2*": [{"step": "H2* → H2(g)", "rev-vdW-DF2": [0.39, 0.39, 10.4, 10.9, 11.3], "r²SCAN+rVV10": [0.43, 0.43, 9.9, 10.5, 11.0], "optB88-vdW": [0.38, 0.38, 10.4, 11.0, 11.3], "RPBE": [0.17, 0.17, 12.7, 12.8, 12.9], "log10_prefactor": 14.3}, {"step": "H2* → 2 H*", "values": "as above"}, {"step": "H2* + I* → HI* + H*", "rev-vdW-DF2": [1.43, 1.53, -4.0, -1.3, 0.6], "r²SCAN+rVV10": [1.54, -4.2, -1.5, 0.5], "optB88-vdW": [1.58, -4.6, -1.8, 0.2], "RPBE": [1.42, 1.52, -3.9, -1.2, 0.7], "bonds_at_the_saddle": "H–H 1.92 Å, H–I 1.67 Å", "log10_prefactor": 12.1}]}, "the_precursor_alone": {"about": "One dose and purge of the precursor on the clean face at 400 °C, in rev-vdW-DF2's simulation.", "gases_given_off_less_taken_up_per_nm2": {"TiI4(g)": -3.5, "TiI3(g)": 1.2}, "left_on_each_nm2": {"SiI*": 4.1, "I*": 2.2, "TiI2*": 0.92, "TiI3*": 0.67, "Si*": 0.29}, "doubt": "For its gases to leave at 400 °C, the model's crowding has to weaken their binding: TiI3's by at least 2.0 eV. On a real face they may stay, or react in another way.", "one_of_its_routes": "TiI4(g) → TiI3(g) + I*", "steps": [{"step": "TiI4(g) → TiI4*", "values": "as above"}, {"step": "TiI4* → TiI3* + I*, with no saddle by assumption", "values": "as above"}, {"step": "TiI3* → TiI3(g)", "rev-vdW-DF2": [4.66, 4.66, -30.2, -21.8, -15.9], "r²SCAN+rVV10": [4.65, 4.65, -30.1, -21.7, -15.8], "optB88-vdW": [4.57, 4.57, -29.2, -21.0, -15.2], "RPBE": [2.96, 2.96, -12.1, -6.8, -3.1], "log10_prefactor": 19.2}]}, "by_thermodynamics": {"about": "Each reactant's most favourable overall reaction by itself or with the film, whatever its rate, among the calculated solids and this network's gases, by rev-vdW-DF2's free energy at 300 °C.", "TiI4": "none", "SiCl4": {"reaction": "TiSi2(s) + SiCl4(g) → 3 Si(s) + TiCl4(g)", "electronic energy, and free energy at 200, 300 and 400 °C with each gas at 1 bar, in eV": {"rev-vdW-DF2": [-0.27, -0.35, -0.36, -0.38], "r²SCAN+rVV10": [-0.23, -0.3, -0.32, -0.34], "optB88-vdW": [-0.7, -0.78, -0.79, -0.81], "RPBE": [-0.36, -0.43, -0.45, -0.47]}, "agreement": "The functionals agree on the sign at 300 °C, where they differ by up to 0.47 eV, or 98% of its mean size."}, "H2": "none"}, "decomposition_in_the_gas": {"method": "Single points in Gaussian bases in our DFT code, on PBE0-D3(BJ) structures, for the single steps that a search with the learned potential OrbMol-v2 found likeliest. Saddles have transition-state theory's rates, and bonds that break without one a ceiling, from rejoining at every collision. The rates are for 10 Pa of the vapour in 100 Pa of N2, and are forward ones alone, so less is lost where the products rejoin. Surfaces, chains and routes of several steps aren't counted, and can be far faster. Against 5 measured rates of silanes' and aluminium alkyls' eliminations at high pressure, the rates were off by a mean factor of 18.1 in ωB97M-V, 19.8 in PBE0-D3(BJ) and 86.0 in r²SCAN-D4. As free-energy barriers, in ωB97M-V, 8 differences between them of over 0.2 eV (0.68 on average) were 29% off, and 100% had the right sign. So ωB97M-V missed our pass mark (tenfold, with differences under 50% off and 85% right in sign). No transition metal's rate was checked, nor the slowing at low pressure. These rates aren't in the simulation.", "TiI4": {"fastest_at_400_°C": "TiI4 → TiI3 + I", "doubts": ["Some of these results are doubtful; see the notes after them."], "log10 of a ceiling on the calculated channels' forward rate per second at 200, 300 and 400 °C": {"ωB97M-V": [-5.8, -2.7, -0.6], "PBE0-D3(BJ)": [-9.5, -5.7, -3.1], "r²SCAN-D4": [-12.3, -7.9, -4.9], "ωB97M(2)": [-12.8, -8.3, -5.2], "CCSD(T)": [-11.4, -7.2, -4.3]}, "notes_on_the_results": {"doubts": ["ωB97M-V's energy of TiI4 → TiI3 + I is 59 kJ/mol below CCSD(T)'s 280 (both electronic), so the main value is unsure."]}}, "SiCl4": {"fastest_at_400_°C": "SiCl4 → SiCl3 + Cl", "log10 of a ceiling on the calculated channels' forward rate per second at 200, 300 and 400 °C": {"ωB97M-V": [-33.7, -25.2, -19.3], "PBE0-D3(BJ)": [-31.8, -23.6, -18.0], "r²SCAN-D4": [-31.6, -23.5, -17.9], "ωB97M(2)": [-33.3, -24.9, -19.1], "CCSD(T)": [-32.7, -24.4, -18.6]}}, "H2": {"fastest_at_400_°C": "H2 → 2 H", "log10 of a ceiling on the calculated channels' forward rate per second at 200, 300 and 400 °C": {"ωB97M-V": [-39.8, -31.6, -25.8], "PBE0-D3(BJ)": [-38.0, -30.1, -24.5], "r²SCAN-D4": [-39.4, -31.3, -25.6], "ωB97M(2)": [-39.8, -31.6, -25.8], "CCSD(T)": [-40.2, -31.9, -26.1]}}}}, "simulated_growth": {"about": "Simulated every 25 °C. Growth is the metal's atoms a nm² in the last cycle, and counts from 0.15. It's unlimited, as in chemical vapour deposition, if it's over 30 or if a dose of the precursor by itself still deposits over a quarter as much after 200 to 1,900 s of it, on the shared steps, which lack any traps or routes that this cycle's add. That deposit may then still be changing, by tenfold or more. What one reactant deposits otherwise is named at about that share, and etching is a net loss of the metal. Such rates assume an endless supply of gas. Self-limited growth needn't be saturated, since the cycle may clear the residues that stop a reactant by itself. A window is where growth is self-limited, the metal's share of the deposit is within 9 at.% of the film's, the precursor doesn't go on depositing with its residues, and no foreign solid is named. One is named only if it's favoured at the end of every dose (in unlimited growth, of the precursor's), among the elements and the incomplete set of compounds, nearly all binary, that were calculated. The face also has to hold over one atom a nm² of each of its foreign elements, even if only in whole ligands, so a solid may be favoured within a window too. Of several, the one that gains most for each of its atoms is named, though another may be more stable. All four functionals put every checked deposition from a halide, a carbonyl or RuO4 too far uphill, by about half of its enthalpy's mean size, so a lack of growth, or etching, may be false even where they agree.", "doubt": "Up to 400 °C the film is etched as TiI3 (which is assumed to be as volatile as TiBr3) in only some functionals (400 °C in r²SCAN+rVV10; 325 to 400 °C in RPBE), so that may be their error. Whether the film grows up to 400 °C in rev-vdW-DF2 is reversed if a metal atom can join or leave the film with one halogen, as at a kink.", "rev-vdW-DF2": {"outcomes": {"50 to 375 °C": "no growth of TiSi2", "400 °C": "self-limited growth, off the film's composition", "425 to 450 °C": "self-limited growth", "475 °C": "no growth of TiSi2", "500 to 525 °C": "etching", "550 to 650 °C": "etching; a dose converts or removes nearly all of the main solid within reach, so the amounts may depend on that assumed depth"}, "°C": [100, 150, 200, 250, 300, 350, 400], "Ti in a cycle": [0, 0, 0, 0, 0.072, 0.076, 0.18], "Si in a cycle": [0, 0, 0, 0.018, 0.083, 0.073, 0.19], "Ti from the precursor alone": [0, 0, 0, 0, 0.0053, -0.0093, -0.044], "still_changing_in_the_last_cycle": "325 °C", "earlier_cycles_that_did_grow_where_the_last_doesn't,_if_ten_or_more": {"350 °C": 25, "375 °C": 24}, "at_375_°C_where_the_cycles_give_no_growth": {"left_on_each_nm2": {"I*": 4.1, "TiCl3*": 2.0, "TiCl2*": 0.96, "TiI2*": 0.65}, "most_limiting_step": "Cl* + H* → HCl(g), in the dose and purge of H2. Its barrier on the bare face is 2.25 eV. Made ten times faster both ways, it raises the growth a few cycles later from 0.13 to 0.28, the most of 12 tried that pile up no residue. Over the last 20 of 200 more cycles the mean growth is 0.32 with that haste, and 0.13 without."}}, "r²SCAN+rVV10": {"outcomes": {"50 to 375 °C": "no growth of TiSi2", "400 to 475 °C": "etching", "500 to 650 °C": "etching; a dose converts or removes nearly all of the main solid within reach, so the amounts may depend on that assumed depth"}, "°C": [100, 150, 200, 250, 300, 350, 400], "Ti in a cycle": [0, 0, 0, 0, 0, -0.056, -0.26], "Si in a cycle": [0, 0, 0, -0.0067, -0.0088, -0.11, -0.51], "Ti from the precursor alone": [0, 0, 0, 0, -0.027, "etches all within reach", "etches all within reach"], "still_changing_in_the_last_cycle": "300 °C", "where_the_film_loses_almost_only_Si,_which_can't_last": "250 to 275 °C", "at_375_°C_where_the_cycles_give_no_growth": {"left_on_each_nm2": {"I*": 2.7, "SiI*": 1.6, "TiCl3*": 1.3, "TiI2*": 1.1}}}, "optB88-vdW": {"outcomes": {"50 to 400 °C": "no growth of TiSi2", "425 to 475 °C": "etching", "500 to 650 °C": "etching; a dose converts or removes nearly all of the main solid within reach, so the amounts may depend on that assumed depth"}, "°C": [100, 150, 200, 250, 300, 350, 400], "Ti in a cycle": [0, 0, 0, 0, 0.048, 0.042, -0.057], "Si in a cycle": [0, 0, 0, 0.0051, 0.048, 0.042, -0.11], "Ti from the precursor alone": [0, 0, 0, 0, 0, -0.029, "etches all within reach"], "still_changing_in_the_last_cycle": "325 °C", "at_400_°C_where_the_cycles_give_no_growth": {"left_on_each_nm2": {"I*": 3.6, "TiCl3*": 1.9, "Si*": 1.6, "TiI2*": 0.9}}}, "RPBE": {"outcomes": {"50 to 275 °C": "no growth of TiSi2", "300 to 375 °C": "etching", "400 to 650 °C": "etching; a dose converts or removes nearly all of the main solid within reach, so the amounts may depend on that assumed depth"}, "°C": [100, 150, 200, 250, 300, 350, 400], "Ti in a cycle": [0, 0, 0, -0.026, -0.19, -1.1, -5.0], "Si in a cycle": [0, 0, 0, -0.052, -0.38, -2.3, -10], "Ti from the precursor alone": [0, 0, 0, -0.067, "etches all within reach", "etches all within reach", "etches all within reach"], "at_275_°C_where_the_cycles_give_no_growth": {"left_on_each_nm2": {"Si*": 3.2, "I*": 2.1, "SiI*": 1.9, "TiI2*": 0.63}}}, "rev-vdW-DF2, if every adsorbate crowds every other": {"50 to 400 °C": "no growth of TiSi2", "425 to 450 °C": "self-limited growth, off the film's composition", "475 °C": "no growth of TiSi2", "500 °C": "etching; a dose converts or removes nearly all of the main solid within reach, so the amounts may depend on that assumed depth", "525 °C": "etching", "550 to 650 °C": "etching; a dose converts or removes nearly all of the main solid within reach, so the amounts may depend on that assumed depth"}}, "one_simulated_cycle": {"about": "Cycle 99 of rev-vdW-DF2's simulation at 400 °C, on each nm². Only the largest amounts are given.", "doses": [{"dose": "TiI4", "gases_given_off_less_taken_up": {"TiI4(g)": -0.7, "TiI3(g)": 0.26, "SiI4(g)": 0.099, "SiI2(g)": 0.084, "I2(g)": 0.057, "TiCl4(g)": 0.032, "I(g)": 0.011}, "left_after_its_purge": {"I*": 3.3, "TiCl3*": 1.9, "SiI*": 0.99, "TiI2*": 0.55, "TiI3*": 0.5, "Si*": 0.41}, "change_in_solids": {"TiSi(s)": -0.074, "TiSi2(s)": -0.024}}, {"dose": "SiCl4", "gases_given_off_less_taken_up": {"SiCl4(g)": -0.37, "TiI4(g)": 0.16, "TiCl4(g)": 0.066}, "left_after_its_purge": {"I*": 4.0, "TiCl3*": 2.5, "Si*": 0.57, "SiI*": 0.46, "TiI3*": 0.39, "TiI2*": 0.31}, "change_in_solids": {"TiSi(s)": -0.99, "TiSi2(s)": 0.91, "Ti5Si4(s)": -0.022}}, {"dose": "H2", "gases_given_off_less_taken_up": {"HCl(g)": 1.1, "H2(g)": -0.89, "HI(g)": 0.69}, "left_after_its_purge": {"I*": 4.6, "TiCl3*": 1.6, "Si*": 1.4, "TiCl2*": 0.78, "TiI2*": 0.37, "SiI*": 0.08}, "change_in_solids": {"TiSi(s)": 1.2, "TiSi2(s)": -0.88}}]}, "simulated_window_up_to_400_°C": {"rev-vdW-DF2": "none", "r²SCAN+rVV10": "none", "optB88-vdW": "none", "RPBE": "none", "agreement": "No functional has one.", "rev-vdW-DF2, if every adsorbate crowds every other": "none", "rev-vdW-DF2, if the steps whose tops weren't found have no barrier": "none", "rev-vdW-DF2, if a metal atom can join or leave the film with one halogen, as at a kink": "400 °C", "self-limited growth, without the window's other conditions": {"rev-vdW-DF2": "400 °C", "r²SCAN+rVV10": "none", "optB88-vdW": "none", "RPBE": "none"}}}